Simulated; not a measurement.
{"formula": "Li2RuO3", "space_group": "C2/c", "property": "magnetic ground state among collinear orders", "method": {"name": "r²SCAN", "program": "dft", "known_error": "On insulators without a U in our tests, it told rightly whether a magnet has a net moment or is an antiferromagnet in 124 of 135, missed measured ordered moments by 0.4 μB on average, and gave an order to 9 of 22 that really have none. Its competing phases and elements may have used any of our builds. Put on one zero, their energies agreed within 0.13 meV per atom in nine of ten, but about one magnetic run in fifty ended in another state."}, "notes": ["The moments are spins alone, and a site's is that within a sphere whose radius is about 0.4 of its atom's shortest bond. That holds only a third to three quarters of a 4d or 5d ion's spin.", "A label such as Ru1 counts that element's sites, in the structure's order."], "caution": "Some of these results are doubtful; see the notes after them.", "structure": {"cell": {"a": 5.149, "b": 8.3, "c": 9.855, "beta": 99.3}, "sites": [["Li", "4c", 0.25, 0.25, 0], ["Li", "4e", 0, 0.583, 0.25], ["Li", "8f", 0.2279, 0.4163, 0.496], ["Ru", "4e", 0, 0.2306, 0.25], ["Ru", "4e", 0, 0.9341, 0.25], ["O", "8f", 0.1242, 0.0831, 0.1184], ["O", "8f", 0.1324, 0.4094, 0.1381], ["O", "8f", 0.1359, 0.2438, 0.6388]], "relaxed_in": "r²SCAN", "starting_structure": "a calculated one from the Open Quantum Materials Database"}, "values": {"magnetic_order": "antiferromagnetic", "kind_of_order_is_decided_in_this_method": false, "net_moment_μB_per_formula_unit": 0.0, "site_moments_μB": {"Ru1": [0.62, -0.62], "Ru2": [0.54, -0.54], "O1": [0.09, -0.09], "O2": [0.06, -0.06], "O3": [0.07, -0.07]}, "list_of_orders": [{"order": "the ground state's order (spins opposed in none of the Ru1–Ru2 pairs at 2.46 Å, none at 3.08 Å and all of the Ru2–Ru2 pairs at 5.05 Å)", "energy_meV_per_magnetic_atom": -0.7}, {"order": "spins opposed in none of the Ru1–Ru2 pairs at 2.46 Å, none at 3.08 Å and half of the Ru2–Ru2 pairs at 5.05 Å", "energy_meV_per_magnetic_atom": -0.4}, {"order": "parallel spins", "energy_meV_per_magnetic_atom": 0}, {"order": "spins opposed in all of the Ru1–Ru2 pairs at 2.46 Å, none at 3.08 Å and half of the Ru2–Ru2 pairs at 5.05 Å (0.4 μB on Ru)", "energy_meV_per_magnetic_atom": 80}]}, "ground_state": {"method": "r²SCAN", "program": "dft", "energy_above_hull_meV_per_atom": 0}, "notes_on_the_results": {"notes": ["By their coarse meshes of k-points, the list's energies can be several meV off.", "The magnetic order is undecided, since the lowest states are too close to rank with confidence. One of them has a net moment of 1.0 μB per formula unit, and the values are for another. Spins are parallel out to 4.88 Å, and opposed in all of the Ru2–Ru2 pairs at 5.05 Å and in all of the Ru1–Ru2 pairs at 5.11 Å. The spins form alternating (001) layers, 4.9 Å apart.", "This is the lowest state found from 25 collinear starts. The list's distances and energies, per Ru, are from rougher runs with fewer k-points, on the structure relaxed from parallel spins. With the full k-points, and relaxed only where that promised a gain, this state lies 0.8 meV per Ru below parallel spins. Relaxing this order promised next to no gain, so its structure is the one to which the parallel start relaxed. The list leaves out further states, from +1.4 up.", "Without a U, the gap in r²SCAN of a compound with moments on an open d shell can be several times too narrow.", "The ground state leaves out spin–orbit coupling, which is strong on Ru, and can change or remove the moments, and with them the order and any gap."]}}